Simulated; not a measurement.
{"formula": "Sn2Ta2O7", "space_group": "Fd-3m", "property": "each d shell's own U and V, and the gap and moments with them", "method": {"name": "linear response for U and V in r²SCAN, starting from the crystal as relaxed in r²SCAN", "program": "dft", "settings": {"element": "Ta"}, "run_in": "r²SCAN+U+V", "as_run": ["The DFT code calculated U and V by linear response in r²SCAN, without spin and with no atom moved, and repeated that until they were self-consistent."], "by_quantity": ["band gap: r²SCAN with its own U and V"], "in_general": "U, the repulsion within a d shell, and V, that with the ligands' p shells, come from their occupations' response to shifted levels, self-consistently in r²SCAN, on the ground state's structure and magnetic order. A U belongs to its functional and orbitals, here the 2+ ions'. Gaps missed measured ones by 0.4 eV on average in chlorides, bromides and chalcogenides, and 1 in oxides. MnF₂'s is over 3 eV too narrow. The DFT code calculates the states, their responses and each U and V. Our own scripts take means, gaps and orbitals' shares from its outputs, and the middle of any V that it gives only as a range.", "caveats": ["U and V are calculated, but the orbitals on which they act were chosen here partly for giving gaps nearer to some measured ones, perhaps including this crystal's."]}, "notes": ["The DFT code calculated U and V by linear response in r²SCAN, without spin and with no atom moved, and repeated that until they were self-consistent."], "structure": {"origin_choice": 2, "cell": {"a": 10.629}, "sites": [["Sn", "16c", 0, 0, 0], ["Ta", "16d", 0.5, 0.5, 0.5], ["O", "8a", 0.125, 0.125, 0.125], ["O", "48f", 0.4377, 0.125, 0.125]], "relaxed_in": "r²SCAN", "starting_structure": "a calculated one from the Materials Project"}, "values": {"mean_U_by_linear_response_in_r²SCAN_in_eV": 3.94, "mean_V_to_the_ligands_by_linear_response_in_r²SCAN_in_eV": 1.11, "band_gap_by_r²SCAN+U+V_in_eV": 2.37, "band_gap_by_r²SCAN+U_with_its_own_U_and_no_V_in_eV": 2.05, "largest_moment_of_an_atom_by_r²SCAN+U+V_in_μB": 0}, "notes_on_the_results": {"notes": ["U: Ta 3.94 eV. V: Ta–O 1.11 eV at 1.99 Å.", "Raising the d levels of one Ta atom drives electrons out of its shell at 0.325 per eV with the potential held, and at 0.159 once the other electrons have responded. U is roughly the difference of those two rates' reciprocals.", "Occupations of the natural d orbitals, out of 1: Ta, 2.51 electrons, 0.32 × 2, 0.21 × 2, 0.19 of each spin.", "Band gap: U and V give 2.37 eV, the same U alone gives 2.05 eV, and plain r²SCAN gives 1.61 eV.", "Within 0.3 eV of the k-mesh's band edges, the valence band is 54% O p, 4% Ta d and 42% other orbitals, and the conduction band 51% Ta d, 5% O p and 44% other orbitals. Here d is counted on the 2+ ions' orbitals, and the other orbitals are all the rest, such as s bands and the other cations' empty shells."]}, "run_times": {"this_calculation": ["r²SCAN+U+V self-consistent Hubbard parameters by DFPT with ground states and bands (22 atoms, 2×2×2 k-mesh, 4-point q-mesh): 2.4 min on 16 vCPUs (AMD EPYC)."]}}